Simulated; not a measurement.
{"formula": "Y3Cu4Ge4", "space_group": "Immm", "property": "surface energy and work function", "of": {"face": "(1 0 0)", "termination": "Y3Cu4Ge4, with Y3Cu4Ge4 at 2.09 Å beneath it as cut"}, "method": {"name": "r²SCAN on a slab", "program": "dft", "known_error": "In our r²SCAN tests, work functions were 0.2 eV too low on average and up to 0.7 (37 faces of 16 crystals), and five elements' mean surface energies within 21% of measurement; compounds' are untested."}, "notes": ["The surface stress is rough: in our test on one face of a metal, it went from 0.8 to 1.9 N/m with the mesh and the thickness.", "The cut breaks 17.4 Y–Cu (2.99 to 3.38 Å), 17.4 Y–Ge (2.93 to 3.04 Å) and 8.7 Cu–Ge (2.53 Å) bonds per nm², for the two new faces together.", "The slab is bare and stoichiometric. A learned potential (PET-OMat) chose its cut and starting positions, from which r²SCAN relaxed it. A reconstruction may have been missed, and no other thickness was tried."], "values": {"surface_energy_J_per_m2": 1.68, "work_function_eV": 4.11, "tensile_surface_stress_averaged_over_directions_N_per_m": 1.5, "outer_atoms_move_out_from_slab_middle_A": {"Y": -0.03, "Ge": 0.1, "Cu": -0.18}}, "structure": {"cell": {"a": 4.184, "b": 6.628, "c": 13.88}, "sites": [["Y", "2a", 0, 0, 0], ["Y", "4j", 0.5, 0, 0.3693], ["Cu", "8l", 0, 0.3119, 0.3314], ["Ge", "4h", 0, 0.1907, 0.5], ["Ge", "4i", 0, 0, 0.2169]], "relaxed_in": "r²SCAN", "starting_structure": "a calculated one from the Materials Project", "slab": {"atoms": 55, "thickness_A": 10.5, "surface_cell": {"a": 6.63, "b": 13.88, "gamma": 90.0}}}, "ground_state": {"method": "r²SCAN", "program": "dft", "energy_above_hull_meV_per_atom": 0, "magnetic_order": "none"}, "run_times": {"this_property": ["The learned potential PET-OMat, first guess at the structure, which DFT may not use (11 atoms): 10 s on 4 vCPUs (AMD EPYC).", "The learned potential PET-OMat, screening and relaxations of candidate slabs, 3 runs (at most 112 atoms): from 45 s (1 face) to 5.5 min (13 faces) on 16 vCPUs (AMD EPYC), summing to 7.3 min.", "r²SCAN relaxation in a fixed cell (55 atoms, 20 k-points, cell with vacuum, 5 steps): 96 s on 16 vCPUs (AMD EPYC).", "r²SCAN relaxation in a fixed cell (22 atoms, 54 k-points, cell with vacuum, 5 steps): 2.5 min on 4 vCPUs (Intel Xeon Platinum 8375C).", "r²SCAN single point (55 atoms, 42 k-points, cell with vacuum): 2.5 min on 16 vCPUs (AMD EPYC).", "r²SCAN single point, 3 runs: from 87 s (11 atoms, 1,170 k-points) to 2.5 min (22 atoms, 117 k-points, cell with vacuum) on 4 vCPUs, summing to 6.2 min.", "r²SCAN relaxation in a fixed cell, 2 runs (cell with vacuum, 5 steps): 37 s (55 atoms, 18 k-points) and 53 s (44 atoms, 25 k-points) on 16 vCPUs.", "r²SCAN single point, 4 runs: from 55 s (44 atoms, 49 k-points, cell with vacuum) to 2.3 min (11 atoms, 1,116 k-points) on 16 vCPUs (Intel Xeon), summing to 5.1 min.", "Together these used 5.4 vCPU-hours.", "These runs were for 4 cuts of its faces together."]}}